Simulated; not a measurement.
{"formula": "Ca2Pd6Te", "space_group": "C2/m", "property": "optical response and colour of a metal", "method": {"name": "r²SCAN", "program": "dft", "known_error": "In our tests on 21 metals, its reflectance near 633 nm missed the measured one by 4 percentage points in the median, but by 19 to 28 in copper, TiN and AuAl₂, and in an earlier test by 38 in VN."}, "notes": ["The spectrum is that of independent particles, without local fields or spin–orbit coupling. The free electrons' damping isn't calculated, but taken as 0.1 eV. The transitions between bands are smeared by 0.1 eV, and their lifetimes, which would smooth peaks and dips, are left out.", "A reflectance is a flat surface's at normal incidence, and the colour is that of its mirror reflection in daylight. They and ε are means over polarisations. The film is free-standing and has that mean ε, and the sunlight is AM1.5G. The sphere is far smaller than the wavelength, and a value for a range is a mean over photon energy.", "The lowest plasmon is taken as the first energy at which ε₁ rises through zero with an ε₂ under 2, or under 5 if that zero is sharp. The strongest peak of energy loss can lie far higher. Over 8 eV ε₁ often grazes zero, so the plasmon can be many eV wide, and another zero could have counted. Its energy hasn't been tested against measurement."], "structure": {"cell": {"a": 9.947, "b": 5.675, "c": 6.311, "beta": 104.08}, "sites": [["Ca", "4i", 0.3614, 0, 0.1678], ["Pd", "4i", 0.1191, 0, 0.6796], ["Pd", "8j", 0.1422, 0.2593, 0.321], ["Te", "2a", 0, 0, 0]], "relaxed_in": "r²SCAN", "starting_structure": "a calculated one from the Alexandria database"}, "values": {"unscreened_plasma_energy_of_free_electrons_eV": 3.35, "least_unscreened_plasma_energy_over_polarisations_eV": 2.89, "polarisation_of_plasmon_and_onset": "in the direction in which the crystal conducts best", "lowest_plasmon_eV": 10.19, "interband_onset_eV": null, "reflectance_percent": {"450 nm": 48, "550 nm": 48, "633 nm": 49, "650 nm": 51}, "permittivity_at_633_nm": {"ε1": -1.4, "ε2": 13}, "interband_ε2": {"0.5 eV": 74, "0.75 eV": 31, "1 eV": 26, "1.25 eV": 24, "1.5 eV": 20, "2 eV": 13, "3 eV": 10, "5 eV": 5.3}, "plasmonic_quality_−ε1/ε2_at_633_nm": 0.11, "colour_CIELAB": {"L*": 75, "a*": 0, "b*": 0, "C*": 0}, "sunlight_absorbed_by_an_opaque_piece_percent": 43, "daylight_through_a_10_nm_film_percent": 33, "width_of_hyperbolic_range_eV": 0.0, "absorption_of_a_small_sphere_in_water_um2_per_um3": {"400 to 700 nm": 21, "700 to 1350 nm": 6.7}, "mean_interband_ε2_from_800_to_2500_nm": 29}, "ground_state": {"method": "r²SCAN", "program": "dft", "energy_above_hull_meV_per_atom": 79, "magnetic_order": "none"}, "notes_on_the_results": {"notes": ["The free electrons' plasma energy is 3.35 eV (4.0 at 42° from c, 3.0 along b and 2.9 at 28° from a). The plasmon is given for light polarised in the direction in which the crystal conducts best. That polarisation's ε₁ first rises through zero at 7.46 eV, but with an ε₂ of 3.0 that is too damped to count as a plasmon. With such a loss a zero counts only if its width is under a fifth of its energy, and this one's width is more than that energy. The lowest zero that is sharp, or has little loss, is the plasmon at 10.19 eV.", "For light polarised in the direction in which the crystal conducts best, the ε₂ of the transitions between bands is already over 1 at 0.3 eV, the lowest energy that is looked at, so no onset is given. A clear window, in which it stays under 1 just above the plasmon, is looked for only where the plasmon lies under 5 eV.", "At 633 nm, by axis, ε is −6.1 + 13i at 28° from c, −0.39 + 13i at 14° from a and 2.2 + 13i along b. Depending on the polarisation, the reflectance runs from 43 to 58%, a contrast of 14 points by the unrounded values.", "The absorption of a small sphere of it in water has no strong, clear peak between 0.5 and 5 eV, but rises to 82 μm² per μm³ by 5 eV. The sphere's plasmon needs ε₁ near −3.5 and a small ε₂.", "From 6.11 eV to 8 eV, the highest that is looked at, ε₁ is negative for one polarisation and positive for another, and that is the widest of several such stretches. But to count as hyperbolic it has to be larger in size than ε₂ in both, and no such range is 0.05 eV wide. Within that stretch it comes nearest at 7.64 eV, where ε is −0.51 + 3.0i at 10° from c and 0.54 + 3.1i at 24° from a."]}, "run_times": {"this_property": ["r²SCAN single point with independent-particle optics (9 atoms, 384 k-points, 164 bands, k·p interpolation between the k-points): 4.8 min on 4 vCPUs (AMD EPYC)."]}}